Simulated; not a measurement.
{"material": "amorphous SiO₂/largely crystalline HfO₂ with an oxide layer of 50% Hg and 50% La", "family": "dipole layers between amorphous silica and largely crystalline hafnia", "design": {"dopant": "La", "codopant": "Hg", "share": 50}, "added_cations_1e14_per_cm2": {"Hg": 3.63, "La": 3.63}, "method": "Learned potentials made this structure. NEP89 quenched the two films, and PET-MAD relaxed them, and then, with every mass set to 25 u, melted the middle of the stack at 5000 K, held it at 3200 K for 4.5 ps, cooled it to 1400 K in 9 ps and then to 100 K, and relaxed it. r²SCAN at 500 eV (PAW, Γ point, dipole correction) then relaxed it for up to 12 steps, towards 0.12 eV/Å. Atoms tagged 0 stayed where the potentials put them, and those tagged 2 moved as one body. The undoped stacks' and crystalline oxides' values were calculated beforehand in the DFT code, with the same PAW files. A threshold shift is the vacuum step of a blank, which is the same stack with a layer of HfO₂, less this stack's.", "check_against_measurements": "This method missed its check: for six elements, differences between mean shifts were 0.32 V off, where 0.25 was allowed and predicting no change gives 0.44. That supports a large change's direction, and not its size. The other quantities are unchecked. No measured shift was compared for Hg.", "limits": "There is no silicon channel, gate metal or fixed charge, and the layer was put at the interface by hand. The potentials have no explicit long-range electrostatics. PET-MAD's energies favour large dipoles more than r²SCAN's do, so it probably exaggerates differences between layers. The slab's free faces can set its gap. The melt's height is fixed by an assumed volume for each oxide, which the added thickness mostly repeats.", "note": "This is one small glass. Its step scatters from glass to glass by 0.6 to 1.2 V, depending on the layer, so only the mean of many is a prediction. A state's shares are as the DFT code divides it among the atoms, and another division would give other shares.", "zero_of_the_shifts": "The blank only adds HfO₂ to HfO₂, which should shift nothing, yet its vacuum step lies 0.26 ± 0.05 V from that of the stack with no layer, for an unknown cause. So the zero of these shifts is unsure by about that much, and those from the blank were mostly more negative than the measured ones.", "r2SCAN": {"vacuum_step_hafnia_less_silica_eV": -1.765, "slab_gap_eV": 2.984, "highest_filled_state_shares": {"Si": 0.03, "O": 0.9, "Hf": 0.0, "La": 0.0, "Hg": 0.07}, "lowest_empty_state_shares": {"Si": 0.02, "O": 0.47, "Hf": 0.03, "La": 0.02, "Hg": 0.46}, "threshold_shift_V": -0.257, "largest_force_left_eV_per_angstrom": 1.092, "dopants": {"Hg": {"effective_coordination_number": 1.94, "oxygen_bond_angstrom": 2.127, "share_of_its_oxygens_on_Si": 0.75, "share_of_its_oxygens_on_Hf": 0.38}, "La": {"effective_coordination_number": 5.57, "oxygen_bond_angstrom": 2.416, "share_of_its_oxygens_on_Si": 0.43, "share_of_its_oxygens_on_Hf": 0.67}}, "Si_O_Si_bridges": 41, "oxygens_on_one_Si": 14, "O_O_bonds": 1}, "structure_from_the_learned_potentials": {"cell_angstrom": [10.5, 10.5, 30.0], "elements": "Si O Si O Si O Si Si O O O Si O Si O O O Si O O O O Si O Si O O O O Si O O O O O O Si Si Si Si Si O O O O O Si O O O O O O O O O Si O O O Si Si O O O Si O Si O O Si Si O O Hf Hf O O Hf O Hf O O O O Hf Hf O Hf O Hf O O Hf O O O O O Hf O Hf O O O O Hf O O O O Hf O O Hf O O Hf Hf O O Hf O Hf Hf O Hf O O O Hf O O O Hf O O O O O O Hf Hf O La La O O Hg O Hg O O Hg O O Hg O La O La O", "tags": "010100001111110111111101100110010010111010000111100000100001010011010010121221122121122112221112211121211111221211112211122212121221221222121222111111111111111111", "positions_angstrom": [[3.743, 9.258, 7.591], [5.079, 2.708, 13.198], [0.996, 9.025, 6.75], [3.174, 1.353, 12.023], [5.669, 6.847, 7.757], [3.729, 0.395, 7.805], [1.188, 6.043, 6.43], [9.689, 3.949, 6.199], [10.183, 8.258, 12.032], [1.775, 4.927, 15.056], [8.317, 9.787, 12.959], [8.729, 1.037, 9.638], [2.773, 3.931, 12.685], [10.196, 3.118, 11.126], [6.398, 7.084, 9.182], [9.983, 3.655, 12.605], [7.426, 3.57, 13.144], [8.865, 4.048, 13.727], [0.14, 4.367, 10.174], [8.895, 10.117, 10.407], [7.118, 5.16, 10.812], [0.794, 6.643, 17.797], [3.985, 4.706, 6.552], [6.975, 1.184, 14.294], [1.692, 0.763, 11.781], [5.349, 4.508, 5.626], [6.988, 3.467, 7.46], [8.859, 2.346, 10.588], [1.711, 10.092, 10.657], [10.188, 5.199, 8.865], [9.614, 4.097, 7.826], [1.075, 0.255, 13.243], [8.946, 6.193, 9.149], [3.477, 3.138, 6.79], [3.75, 6.107, 13.822], [4.702, 2.614, 8.872], [6.429, 2.712, 14.103], [1.108, 7.54, 12.099], [3.477, 2.52, 13.146], [4.295, 1.884, 7.487], [8.782, 9.006, 11.66], [2.595, 9.152, 6.442], [4.532, 5.652, 7.802], [8.241, 4.316, 5.494], [0.747, 9.041, 8.36], [0.811, 1.956, 11.173], [2.406, 5.233, 13.593], [7.884, 7.752, 11.117], [1.582, 7.504, 10.549], [8.18, 1.117, 6.455], [0.695, 7.567, 6.083], [9.844, 1.242, 8.465], [0.072, 10.287, 6.262], [0.232, 5.026, 5.613], [2.909, 2.075, 14.54], [2.716, 5.594, 6.027], [6.854, 4.629, 6.308], [5.634, 1.477, 6.675], [7.288, 1.22, 8.866], [9.146, 3.037, 14.988], [9.772, 1.103, 6.813], [1.501, 9.463, 14.25], [5.046, 8.304, 7.255], [3.22, 8.6, 8.984], [1.218, 6.082, 12.779], [7.621, 6.514, 10.098], [6.85, 6.189, 6.818], [1.762, 8.837, 9.638], [0.929, 5.877, 8.041], [10.278, 2.436, 6.015], [3.141, 9.774, 16.946], [7.044, 1.832, 7.37], [1.904, 9.35, 17.976], [2.948, 3.049, 22.494], [8.012, 3.268, 16.863], [1.699, 6.541, 24.08], [5.802, 4.795, 24.504], [3.999, 6.639, 18.902], [2.652, 10.012, 20.361], [0.552, 4.792, 24.506], [1.7, 3.043, 24.08], [1.549, 8.247, 20.412], [8.197, 3.042, 22.494], [6.717, 1.349, 20.432], [0.716, 1.21, 16.524], [9.611, 8.291, 22.976], [6.949, 3.043, 24.081], [1.077, 3.313, 18.272], [5.2, 1.171, 19.072], [0.555, 8.292, 24.5], [4.362, 8.295, 22.976], [5.476, 10.045, 22.69], [3.996, 1.188, 20.842], [5.225, 4.777, 18.998], [6.641, 3.212, 18.478], [0.554, 1.293, 24.503], [8.196, 6.546, 22.494], [9.233, 1.291, 20.842], [9.234, 4.89, 16.996], [5.417, 8.291, 19.156], [2.995, 4.796, 24.452], [7.83, 6.508, 20.389], [0.225, 6.54, 22.69], [9.189, 3.064, 18.803], [4.139, 8.242, 20.904], [4.124, 2.921, 18.855], [8.082, 10.066, 20.271], [9.396, 8.424, 20.842], [0.227, 3.043, 22.69], [2.946, 10.042, 22.492], [4.051, 4.871, 20.803], [9.612, 4.791, 22.977], [4.158, 9.934, 19.137], [1.37, 5.254, 20.125], [0.152, 8.247, 18.972], [6.61, 9.984, 18.742], [8.246, 1.297, 24.452], [1.698, 10.042, 24.077], [10.314, 4.954, 18.781], [9.561, 9.949, 18.716], [6.74, 4.729, 20.564], [9.612, 1.294, 22.976], [5.804, 1.293, 24.506], [6.948, 6.544, 24.079], [7.899, 3.023, 20.357], [2.996, 8.293, 24.451], [2.806, 6.565, 20.435], [2.996, 1.295, 24.445], [3.81, 0.767, 17.152], [8.243, 4.794, 24.449], [4.362, 4.794, 22.977], [9.303, 4.777, 20.752], [8.247, 8.294, 24.452], [8.196, 10.045, 22.495], [10.39, 1.368, 18.241], [5.475, 3.044, 22.692], [2.946, 6.544, 22.494], [5.804, 8.296, 24.503], [8.616, 1.381, 16.998], [0.223, 10.042, 22.69], [6.846, 8.303, 20.626], [4.364, 1.293, 22.974], [6.95, 10.044, 24.081], [5.475, 6.545, 22.689], [2.778, 2.906, 16.568], [9.384, 0.663, 14.906], [2.669, 9.66, 15.336], [4.383, 4.712, 17.073], [4.134, 6.621, 16.41], [6.472, 6.513, 18.767], [4.648, 7.899, 13.332], [4.384, 8.633, 16.967], [1.367, 0.902, 19.766], [5.897, 3.825, 9.938], [9.204, 6.759, 18.989], [2.076, 8.441, 13.079], [6.024, 9.991, 13.522], [6.42, 3.351, 15.587], [2.303, 3.04, 20.292], [8.968, 5.578, 14.138], [10.464, 6.395, 15.556], [0.161, 8.927, 14.954]]}, "structure_after_r2SCAN": {"cell_angstrom": [10.5, 10.5, 30.0], "elements": "Si O Si O Si O Si Si O O O Si O Si O O O Si O O O O Si O Si O O O O Si O O O O O O Si Si Si Si Si O O O O O Si O O O O O O O O O Si O O O Si Si O O O Si O Si O O Si Si O O Hf Hf O O Hf O Hf O O O O Hf Hf O Hf O Hf O O Hf O O O O O Hf O Hf O O O O Hf O O O O Hf O O Hf O O Hf Hf O O Hf O Hf Hf O Hf O O O Hf O O O Hf O O O O O O Hf Hf O La La O O Hg O Hg O O Hg O O Hg O La O La O", "tags": "010100001111110111111101100110010010111010000111100000100001010011010010121221122121122112221112211121211111221211112211122212121221221222121222111111111111111111", "positions_angstrom": [[3.743, 9.258, 7.591], [4.959, 2.998, 12.716], [0.996, 9.025, 6.75], [3.085, 1.353, 12.058], [5.669, 6.847, 7.757], [3.729, 0.395, 7.805], [1.188, 6.043, 6.43], [9.689, 3.949, 6.199], [10.113, 8.358, 12.005], [1.403, 4.933, 14.952], [8.161, 9.796, 12.912], [8.719, 1.052, 9.623], [2.458, 3.944, 12.581], [10.195, 3.119, 11.084], [6.398, 7.084, 9.182], [10.029, 3.518, 12.626], [7.437, 3.393, 12.865], [8.78, 3.95, 13.589], [0.11, 4.416, 10.208], [8.855, 10.142, 10.404], [7.112, 5.166, 10.806], [-0.009, 6.848, 17.657], [3.985, 4.706, 6.552], [6.571, 1.214, 14.087], [1.618, 0.803, 11.687], [5.349, 4.508, 5.626], [6.988, 3.467, 7.46], [8.85, 2.351, 10.584], [1.705, 10.094, 10.63], [10.188, 5.199, 8.865], [9.614, 4.097, 7.826], [0.884, 0.367, 13.124], [8.946, 6.193, 9.149], [3.477, 3.138, 6.79], [3.505, 6.044, 13.834], [4.702, 2.614, 8.872], [6.211, 2.787, 13.759], [1.011, 7.612, 12.057], [3.389, 2.655, 13.011], [4.295, 1.884, 7.487], [8.687, 9.031, 11.618], [2.595, 9.152, 6.442], [4.532, 5.652, 7.802], [8.241, 4.316, 5.494], [0.747, 9.041, 8.36], [0.834, 1.99, 10.968], [2.126, 5.23, 13.523], [7.846, 7.75, 11.1], [1.543, 7.522, 10.54], [8.18, 1.117, 6.455], [0.695, 7.567, 6.083], [9.844, 1.242, 8.465], [0.072, 10.287, 6.262], [0.232, 5.026, 5.613], [3.167, 2.325, 14.557], [2.716, 5.594, 6.027], [6.854, 4.629, 6.308], [5.634, 1.477, 6.675], [7.288, 1.22, 8.866], [8.913, 2.993, 14.917], [9.772, 1.103, 6.813], [1.326, 9.594, 14.121], [5.046, 8.304, 7.255], [3.22, 8.6, 8.984], [1.007, 6.155, 12.732], [7.617, 6.508, 10.082], [6.85, 6.189, 6.818], [1.76, 8.84, 9.618], [0.929, 5.877, 8.041], [10.278, 2.436, 6.015], [2.872, 10.095, 16.753], [7.044, 1.832, 7.37], [1.25, 10.044, 17.446], [2.186, 3.168, 22.337], [7.518, 3.295, 16.664], [0.937, 6.66, 23.924], [5.04, 4.915, 24.347], [3.211, 6.742, 18.675], [1.988, 10.154, 20.284], [-0.209, 4.911, 24.35], [0.938, 3.162, 23.923], [0.856, 8.429, 20.02], [7.435, 3.162, 22.338], [6.004, 1.458, 20.368], [0.502, 0.744, 16.831], [8.849, 8.41, 22.819], [6.187, 3.163, 23.924], [0.337, 3.29, 18.093], [4.54, 1.356, 18.887], [-0.207, 8.411, 24.344], [3.6, 8.414, 22.819], [4.714, 10.164, 22.534], [3.304, 1.294, 20.652], [4.504, 4.917, 18.84], [5.947, 3.167, 18.286], [-0.208, 1.413, 24.346], [7.434, 6.666, 22.337], [8.545, 1.406, 20.558], [8.641, 4.949, 16.777], [4.637, 8.424, 18.98], [2.234, 4.916, 24.296], [7.03, 6.612, 20.27], [-0.537, 6.659, 22.534], [8.462, 3.189, 18.665], [3.374, 8.406, 20.705], [3.388, 3.108, 18.688], [7.255, 10.191, 20.153], [8.62, 8.444, 20.699], [-0.535, 3.163, 22.533], [2.184, 10.162, 22.336], [3.297, 5.032, 20.626], [8.85, 4.911, 22.82], [3.308, 10.07, 18.808], [0.628, 5.396, 19.882], [-0.809, 8.271, 18.949], [5.842, 10.153, 18.633], [7.484, 1.416, 24.295], [0.936, 10.161, 23.921], [9.554, 5.041, 18.62], [8.786, 10.014, 18.615], [5.969, 4.814, 20.359], [8.85, 1.413, 22.82], [5.042, 1.413, 24.349], [6.186, 6.664, 23.922], [7.155, 3.144, 20.209], [2.234, 8.413, 24.294], [2.06, 6.705, 20.249], [2.234, 1.414, 24.289], [3.607, 1.035, 16.983], [7.481, 4.914, 24.292], [3.6, 4.914, 22.82], [8.538, 4.879, 20.601], [7.485, 8.413, 24.296], [7.434, 10.164, 22.338], [9.666, 1.457, 18.37], [4.714, 3.163, 22.535], [2.185, 6.663, 22.337], [5.043, 8.416, 24.346], [8.283, 1.434, 16.81], [-0.539, 10.162, 22.534], [6.082, 8.432, 20.458], [3.602, 1.413, 22.818], [6.188, 10.163, 23.925], [4.713, 6.665, 22.532], [2.295, 3.121, 16.451], [8.989, 0.607, 14.716], [2.498, 9.991, 15.144], [3.924, 4.865, 16.842], [3.651, 6.8, 16.145], [5.692, 6.662, 18.627], [4.492, 7.813, 13.219], [3.874, 8.762, 16.886], [0.648, 1.004, 19.761], [5.882, 3.86, 9.901], [8.344, 6.755, 18.816], [1.963, 8.504, 13.063], [5.75, 9.999, 13.196], [6.125, 3.523, 15.195], [1.606, 3.189, 20.145], [8.78, 5.509, 13.902], [10.077, 6.489, 15.366], [-0.003, 9.045, 14.838]]}, "run_times": ["melt and quench of 2 cells with the learned potential PET-MAD, 64 runs (162 atoms): 2,483 to 5,645 s each on 4 vCPUs (AMD EPYC, Intel Xeon).", "r²SCAN relaxation, 117 runs (162 atoms): 129 to 1,489 s each on 16 vCPUs (AMD EPYC, Intel Xeon).", "HSE06 single point, 3 runs (162 atoms): 426 to 849 s each on 16 vCPUs (AMD EPYC, Intel Xeon)."]}